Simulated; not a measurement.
{"series": "Core levels after adsorption of compounds of Ru on bare α-Al₂O₃(0001)", "what_changes": "the ligands", "about": "These values are gathered from the members' own records, and the series may have further members that aren't given here. A pair of members is compared in the methods that have both. The methods disagree on it if two put it in opposite orders, each by more than any stated margin, and it's otherwise too close to tell if one is within that margin. Signs are counted likewise. A percentage is null where the mean size is within the margin. Agreement between methods doesn't show that they're right.", "quantities": [{"quantity": "Ru 3d5/2 binding energy from the clean face's vacuum level, in eV", "methods_and_checks": ["Plane-wave PAW DFT in VASP 6.6.1, as the difference of total energies with and without a core hole, corrected on a surface for the hole's periodic images. Each functional takes the same structure, which r²SCAN+rVV10 in our DFT code relaxed, mostly from a learned potential's proposal. Each element's binding energies are tied to one measured line, so the functionals' agreement on their size shows little, and it's their changes between members that test them. The runs have a frozen core, and on our test molecules r²SCAN's 2p shifts of Al, Si, P and S were on average 6 to 7% larger than all-electron PySCF's, by up to 0.6 eV, and some metals' were off by as large a share or more. A small shift whose initial- and final-state parts nearly cancel can be off by a larger one. A member with unlike atoms of an element gives the sort that its note names. Unless the quantity names an element, that atom can be of another element from one member to the next, as the one that binds comes first. Outside metals each face has its own zero, its vacuum level, so a change of binding energy between faces includes that of their potentials, and spectra wouldn't show it as it stands. Members can differ in their site and coverage, and their own records have the known errors."], "members": [{"member": "RuCp2", "note": "3d5/2 of Ru in RuCp2, bonded to 10 C, and to Al of the surface; its sort is unchecked against measurements", "r²SCAN": 286.3, "HSE06": 286.28, "PBEsol": 286.2}, {"member": "Ru(EtCp)2", "note": "3d5/2 of Ru in Ru(EtCp)2, bonded to 10 C, and to Al of the surface; its sort is unchecked against measurements", "r²SCAN": 286.17, "HSE06": 286.15, "PBEsol": 286.06}], "agreement": {"margin": 0.1, "all methods": {"on_each_member's_sign": {"agree": 2, "disagree": 0}, "on_each_pair's_order": {"agree": 1, "disagree": 0}}, "HSE06 against r²SCAN": {"on_each_member's_sign": {"agree": 2, "disagree": 0}, "on_each_pair's_order": {"agree": 1, "disagree": 0}, "mean_difference": -0.02, "mean_absolute_difference_as_percent_of_the_mean_size": 0.0, "mean_absolute_difference_in_changes_between_members_as_percent_of_their_mean_size": 0.0}, "PBEsol against r²SCAN": {"on_each_member's_sign": {"agree": 2, "disagree": 0}, "on_each_pair's_order": {"agree": 1, "disagree": 0}, "mean_difference": -0.105, "mean_absolute_difference_as_percent_of_the_mean_size": 0.0, "mean_absolute_difference_in_changes_between_members_as_percent_of_their_mean_size": 7.7}}}, {"quantity": "shift of the named atom's line from the free molecule's, in eV", "methods_and_checks": ["Plane-wave PAW DFT in VASP 6.6.1, as the difference of total energies with and without a core hole, corrected on a surface for the hole's periodic images. Each functional takes the same structure, which r²SCAN+rVV10 in our DFT code relaxed, mostly from a learned potential's proposal. Each element's binding energies are tied to one measured line, so the functionals' agreement on their size shows little, and it's their changes between members that test them. The runs have a frozen core, and on our test molecules r²SCAN's 2p shifts of Al, Si, P and S were on average 6 to 7% larger than all-electron PySCF's, by up to 0.6 eV, and some metals' were off by as large a share or more. A small shift whose initial- and final-state parts nearly cancel can be off by a larger one. A member with unlike atoms of an element gives the sort that its note names. Unless the quantity names an element, that atom can be of another element from one member to the next, as the one that binds comes first. Outside metals each face has its own zero, its vacuum level, so a change of binding energy between faces includes that of their potentials, and spectra wouldn't show it as it stands. Members can differ in their site and coverage, and their own records have the known errors."], "members": [{"member": "RuCp2", "note": "3d5/2 of Ru in RuCp2, bonded to 10 C, and to Al of the surface; counted from free RuCp2's Ru bonded to 10 C; its sort is unchecked against measurements", "r²SCAN": 0.54, "HSE06": 0.51, "PBEsol": 0.48}, {"member": "Ru(EtCp)2", "note": "3d5/2 of Ru in Ru(EtCp)2, bonded to 10 C, and to Al of the surface; counted from free Ru(EtCp)2's Ru bonded to 10 C; its sort is unchecked against measurements", "r²SCAN": 0.69, "HSE06": 0.66, "PBEsol": 0.63}], "agreement": {"margin": 0.1, "all methods": {"on_each_member's_sign": {"agree": 2, "disagree": 0}, "on_each_pair's_order": {"agree": 1, "disagree": 0}}, "HSE06 against r²SCAN": {"on_each_member's_sign": {"agree": 2, "disagree": 0}, "on_each_pair's_order": {"agree": 1, "disagree": 0}, "mean_difference": -0.03, "mean_absolute_difference_as_percent_of_the_mean_size": 4.9, "mean_absolute_difference_in_changes_between_members_as_percent_of_their_mean_size": 0.0}, "PBEsol against r²SCAN": {"on_each_member's_sign": {"agree": 2, "disagree": 0}, "on_each_pair's_order": {"agree": 1, "disagree": 0}, "mean_difference": -0.06, "mean_absolute_difference_as_percent_of_the_mean_size": 9.8, "mean_absolute_difference_in_changes_between_members_as_percent_of_their_mean_size": 0.0}}}, {"quantity": "C 1s binding energy from the clean face's vacuum level, in eV", "methods_and_checks": ["Plane-wave PAW DFT in VASP 6.6.1, as the difference of total energies with and without a core hole, corrected on a surface for the hole's periodic images. Each functional takes the same structure, which r²SCAN+rVV10 in our DFT code relaxed, mostly from a learned potential's proposal. Each element's binding energies are tied to one measured line, so the functionals' agreement on their size shows little, and it's their changes between members that test them. The runs have a frozen core, and on our test molecules r²SCAN's 2p shifts of Al, Si, P and S were on average 6 to 7% larger than all-electron PySCF's, by up to 0.6 eV, and some metals' were off by as large a share or more. A small shift whose initial- and final-state parts nearly cancel can be off by a larger one. A member with unlike atoms of an element gives the sort that its note names. Unless the quantity names an element, that atom can be of another element from one member to the next, as the one that binds comes first. Outside metals each face has its own zero, its vacuum level, so a change of binding energy between faces includes that of their potentials, and spectra wouldn't show it as it stands. Members can differ in their site and coverage, and their own records have the known errors."], "members": [{"member": "RuCp2", "note": "1s of C in RuCp2, bonded to H, 2 C and Ru; its sort is unchecked against measurements", "r²SCAN": 290.35, "HSE06": 290.4, "PBEsol": 290.44}, {"member": "Ru(EtCp)2", "note": "1s of C in Ru(EtCp)2, bonded to H, 2 C and Ru; its sort is unchecked against measurements", "r²SCAN": 290.15, "HSE06": 290.23, "PBEsol": 290.24}], "agreement": {"margin": 0.1, "all methods": {"on_each_member's_sign": {"agree": 2, "disagree": 0}, "on_each_pair's_order": {"agree": 1, "disagree": 0}}, "HSE06 against r²SCAN": {"on_each_member's_sign": {"agree": 2, "disagree": 0}, "on_each_pair's_order": {"agree": 1, "disagree": 0}, "mean_difference": 0.065, "mean_absolute_difference_as_percent_of_the_mean_size": 0.0, "mean_absolute_difference_in_changes_between_members_as_percent_of_their_mean_size": 15.0}, "PBEsol against r²SCAN": {"on_each_member's_sign": {"agree": 2, "disagree": 0}, "on_each_pair's_order": {"agree": 1, "disagree": 0}, "mean_difference": 0.09, "mean_absolute_difference_as_percent_of_the_mean_size": 0.0, "mean_absolute_difference_in_changes_between_members_as_percent_of_their_mean_size": 0.0}}}, {"quantity": "shift from the substrate's own line, of a surface atom that the species has changed, in eV", "methods_and_checks": ["Plane-wave PAW DFT in VASP 6.6.1, as the difference of total energies with and without a core hole, corrected on a surface for the hole's periodic images. Each functional takes the same structure, which r²SCAN+rVV10 in our DFT code relaxed, mostly from a learned potential's proposal. Each element's binding energies are tied to one measured line, so the functionals' agreement on their size shows little, and it's their changes between members that test them. The runs have a frozen core, and on our test molecules r²SCAN's 2p shifts of Al, Si, P and S were on average 6 to 7% larger than all-electron PySCF's, by up to 0.6 eV, and some metals' were off by as large a share or more. A small shift whose initial- and final-state parts nearly cancel can be off by a larger one. A member with unlike atoms of an element gives the sort that its note names. Unless the quantity names an element, that atom can be of another element from one member to the next, as the one that binds comes first. Outside metals each face has its own zero, its vacuum level, so a change of binding energy between faces includes that of their potentials, and spectra wouldn't show it as it stands. Members can differ in their site and coverage, and their own records have the known errors."], "members": [{"member": "RuCp2", "note": "2p3/2 of surface Al bonded to 3 O, and to Ru of the species; its sort is unchecked against measurements", "r²SCAN": -0.46, "HSE06": -0.33, "PBEsol": -0.32}, {"member": "Ru(EtCp)2", "note": "2p3/2 of surface Al bonded to 3 O, and to Ru of the species; its sort is unchecked against measurements", "r²SCAN": -0.41, "HSE06": -0.27, "PBEsol": -0.28}], "agreement": {"margin": 0.1, "all methods": {"on_each_member's_sign": {"agree": 2, "disagree": 0}, "on_each_pair's_order": {"agree": 0, "disagree": 0, "too_close_to_tell": 1}}, "HSE06 against r²SCAN": {"on_each_member's_sign": {"agree": 2, "disagree": 0}, "on_each_pair's_order": {"agree": 0, "disagree": 0, "too_close_to_tell": 1}, "mean_difference": 0.135, "mean_absolute_difference_as_percent_of_the_mean_size": 31.0, "mean_absolute_difference_in_changes_between_members_as_percent_of_their_mean_size": null}, "PBEsol against r²SCAN": {"on_each_member's_sign": {"agree": 2, "disagree": 0}, "on_each_pair's_order": {"agree": 0, "disagree": 0, "too_close_to_tell": 1}, "mean_difference": 0.135, "mean_absolute_difference_as_percent_of_the_mean_size": 31.0, "mean_absolute_difference_in_changes_between_members_as_percent_of_their_mean_size": null}}}]}